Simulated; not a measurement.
{"formula": "YMgPt2Ga4", "space_group": "Amm2", "property": "relaxed structure and formation energy", "method": {"name": "r²SCAN", "program": "dft", "known_error": "On alloys and other crystals with few anions or none in our tests, it missed measured formation enthalpies by 0.05 eV per atom and volumes by 1.5% on average. Its competing phases and elements may have used any of our builds. Put on one zero, their energies agreed within 0.13 meV per atom in nine of ten, but about one magnetic run in fifty ended in another state."}, "notes": ["A learned potential took the relaxation's first steps, and DFT finished it. No distortion of lower symmetry was looked for, except any that an order of spins or orbitals brings, so the crystal may be unstable against one.", "The values with spin–orbit coupling rest on a further run, with no atom moved. All the others leave it out.", "The hull is built from a list of measured and predicted phases of these elements, in the same method. Most of those were relaxed by a learned potential and then loosely by DFT, which in a few left the potential's cell as it was.", "In our tests the cohesive energies of 22 transition metals missed by 0.4 eV per atom on average, and a compound carries its elements' errors in proportion.", "The states at the Fermi level are averaged over about 0.1 eV.", "A label such as Pt1 counts that element's sites, in the structure's order.", "The formation energy is relative to hcp Y (ferromagnetic in r²SCAN, unlike the real metal; the moments lower that metal by about 40 meV per Y atom), hcp Mg, fcc Pt and α-Ga.", "Our list of phases has no other structure of this formula, so none was compared."], "values": {"formation_energy_eV_per_atom": -0.811, "energy_above_hull_meV_per_atom": 15, "cohesive_energy_eV_per_atom": 4.38, "band_gap_eV": 0.0, "states_at_fermi_level_per_eV_per_atom": 0.32, "unenhanced_sommerfeld_coefficient_mJ_per_K2_per_mol_of_atoms": 0.75, "density_g_per_cm3": 9.16, "volume_Å3_per_atom": 17.73, "magnetic_order": "none", "formation_energy_with_spin_orbit_eV_per_atom": -0.802, "band_gap_with_spin_orbit_eV": 0.0, "states_at_fermi_level_with_spin_orbit_per_eV_per_atom": 0.32, "dimensions_of_bonding": 3, "is_polar": true, "nearest_neighbours_Å": {"Pt–Ga": 2.57, "Mg–Pt": 2.79, "Y–Pt": 2.81}, "neighbours": {"Y": "3 Pt (1 at 2.81 and 2 at 2.98 Å) and 10 Ga (4 at 3.03, 2 at 3.18 and 4 at 3.26 Å)", "Mg": "3 Pt (1 at 2.79 and 2 at 3.00 Å) and 10 Ga (4 at 2.97, 2 at 3.10 and 4 at 3.27 Å)", "Pt1": "6 Ga (2 at 2.59 and 4 at 2.64 Å) and 3 Y (1 at 2.81 and 2 at 2.98 Å)", "Pt2": "6 Ga (2 at 2.57 and 4 at 2.59 Å) and 3 Mg (1 at 2.79 and 2 at 3.00 Å)", "Ga1": "3 Pt (1 at 2.57 and 2 at 2.64 Å), 2 Ga at 2.73 and 2.80 Å, 2 Mg at 2.97 Å and 3 Y (1 at 3.18 and 2 at 3.26 Å) [2 more Ga at 3.18 Å]", "Ga2": "3 Pt at 2.59 Å, 2 Ga at 2.65 and 2.73 Å, 2 Y at 3.03 Å and 3 Mg (1 at 3.10 and 2 at 3.27 Å) [2 more Ga at 3.18 Å]"}, "shortest_distances_of_other_pairs_Å": {"Y–Mg": 3.74}, "lowest_mixture_of_other_formulas": [{"formula": "MgPtGa2", "space_group": "Cmcm", "share_of_atoms": 0.5, "formation_energy_eV_per_atom": -0.637, "structure_is_from": "OQMD"}, {"formula": "YPtGa2", "space_group": "Cmcm", "share_of_atoms": 0.5, "formation_energy_eV_per_atom": -1.015, "structure_is_by_analogy": true}], "energy_above_that_mixture_meV_per_atom": 15}, "structure": {"cell": {"a": 6.834, "b": 4.225, "c": 9.827}, "sites": [["Y", "2a", 0, 0, 0], ["Mg", "2b", 0.5, 0, 0.1557], ["Pt", "2a", 0, 0, 0.2864], ["Pt", "2b", 0.5, 0, 0.872], ["Ga", "4c", 0.2046, 0, 0.7094], ["Ga", "4c", 0.306, 0, 0.4412]], "relaxed_in": "r²SCAN", "before_relaxation": {"source": "a calculated one from the Open Quantum Materials Database", "space_group": "Amm2", "cell": {"a": 6.868, "b": 4.264, "c": 9.899}, "sites": [["Y", "2a", 0, 0, 0], ["Mg", "2b", 0.5, 0, 0.1559], ["Pt", "2a", 0, 0, 0.2863], ["Pt", "2b", 0.5, 0, 0.8739], ["Ga", "4c", 0.2052, 0, 0.7093], ["Ga", "4c", 0.3047, 0, 0.4428]]}}, "notes_on_the_results": {"notes": ["No lower state came from starting with parallel spins."]}, "run_times": {"relaxation_and_ground_state": ["The learned potential PET-MAD, first guess at the structure, which DFT may not use (8 atoms): 12 s on 4 vCPUs (AMD EPYC).", "r²SCAN single point, 5 runs (8 atoms): from 11 s (240 k-points, light settings) to 31 s (600 k-points) on 4 vCPUs (AMD EPYC), summing to 1.7 min.", "r²SCAN relaxation, 2 runs (8 atoms): 13 s (300 k-points, 6 steps) and 19 s (600 k-points, 5 steps) on 16 vCPUs (AMD EPYC).", "r²SCAN single point with band energies (8 atoms, 288 k-points, bands at 261 k-points): 14 s on 16 vCPUs (AMD EPYC).", "r²SCAN single point with density of states (8 atoms, 144 k-points, 1,152-point k-mesh for the density of states): 29 s on 4 vCPUs (AMD EPYC).", "r²SCAN+SOC single point with density of states (8 atoms, 144 k-points, 1,152-point k-mesh for the density of states): 33 s on 16 vCPUs (AMD EPYC).", "Together these used 31 vCPU-minutes."]}}